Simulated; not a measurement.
{"formula": "Cs2CoU3O12", "space_group": "R-3m", "property": "electric field gradients and quadrupole couplings", "method": {"name": "r²SCAN+U (U = 2.3 eV on Co and 1 eV on uranium)", "program": "dft", "known_error": "In our tests on 74 crystals, none a known magnet or with a U, 83 quadrupole couplings lay typically 10% from the measured ones, but small ones can be far off, and in four salts with nearly degenerate d orbitals Fe's Mössbauer splittings were mostly 1.6 to 3 times too large."}, "notes": ["The gradients are for atoms at rest. Vzz is the tensor's principal value of largest size. A coupling is the size of eQVzz/h, for the isotope's tabulated quadrupole moment Q (Stone, IAEA, INDC(NDS)-0833, 2021). A site's number counts its element's sites in the structure's order.", "Spin–orbit coupling is left out, which can move the gradients at and beside U. In our tests it moved some heavy elements' by next to nothing, and Bi's in Bi₂Se₃ by over half.", "The gradients are those of the magnetic state, whose order, uneven filling of the orbitals or slight distortion can give a site a gradient or an asymmetry that the structure's symmetry forbids. Where it makes a site's atoms differ, the largest is given. An NQR line leaves out the hyperfine field of that order, which would split it.", "The remaining notes are on the crystal's structure and ground state.", "In our tests on oxides, the gap in r²SCAN with a U missed measured ones by 0.5 eV on average, and was about as often too wide as too narrow.", "With spin–orbit coupling a gap in r²SCAN+U is usually too narrow, so it needn't be nearer the real one than the gap without.", "r²SCAN+U can choose the wrong magnetic order, or give one to a crystal that really has none."], "caution": "The crystal's structure or ground state is in some doubt; see the notes after the results.", "values": {"sites": {"Cs": {"Vzz_1e21_V_per_m2": 1.47, "asymmetry": 0.0, "isotope": "133Cs", "quadrupole_coupling_size_MHz": 0.122, "highest_NQR_line_MHz": 0.026}, "Co": {"Vzz_1e21_V_per_m2": 13.8, "asymmetry": 0.02, "Vzz_axis": "along c", "isotope": "59Co", "quadrupole_coupling_size_MHz": 140, "highest_NQR_line_MHz": 30.0}, "U": {"Vzz_1e21_V_per_m2": null}, "O1": {"Vzz_1e21_V_per_m2": 8.89, "asymmetry": 0.28, "isotope": "17O", "quadrupole_coupling_size_MHz": 5.5, "highest_NQR_line_MHz": 1.63}, "O2": {"Vzz_1e21_V_per_m2": 2.27, "asymmetry": 0.66, "isotope": "17O", "quadrupole_coupling_size_MHz": 1.41, "highest_NQR_line_MHz": 0.394}}}, "structure": {"cell": {"a": 7.841, "c": 17.358}, "sites": [["Cs", "6c", 0, 0, 0.372], ["Co", "3a", 0, 0, 0], ["U", "9d", 0.5, 0, 0.5], ["O", "18h", 0.1139, 0.8861, 0.9399], ["O", "18h", 0.1272, 0.8728, 0.1991]], "relaxed_in": "r²SCAN+U (U = 2.3 eV on Co and 1 eV on uranium)", "starting_structure": "a calculated one from the Alexandria database"}, "ground_state": {"method": "r²SCAN+U", "program": "dft", "energy_above_hull_meV_per_atom": 65, "magnetic_order": "antiferromagnetic"}, "notes_on_the_results": {"notes": ["In 10²¹ V/m², Vzz comes out as +21.2 (asymmetry 0.30) at U. That isn't given as a value, since the f shell may be partly filled, and this calculation can't be relied on for which of its orbitals are filled.", "By Löwdin's projections, Co's d orbitals hold 7.01 electrons, and dxy + dx²−y² − (dxz + dyz)/2 − dz² is +0.43, with z along the axis of Vzz. These counts move charge from anions to cations, so they compare only between sites with like neighbours, and to about 0.03 electron. A positive imbalance makes Vzz more positive, but uneven p orbitals, which aren't counted, often outweigh it.", "The remaining notes are on the crystal's structure and ground state.", "The spins lie 7.3 Å or more apart and hardly couple, so they would be paramagnetic at all but the lowest temperatures.", "The electrons with a U may settle in several states, and this is the lowest that a search found in this cell.", "The ground state's band edges weren't searched for again with spin–orbit coupling, so its gap with that may be too wide."]}, "run_times": {"this_property": ["r²SCAN+U single point with electric field gradients (36 atoms, 75 k-points, spin-polarised): 93 s on 16 vCPUs (AMD EPYC).", "r²SCAN+U single point (36 atoms, 75 k-points, spin-polarised): 3.6 min on 16 vCPUs (Intel Xeon).", "Together these used 82 vCPU-minutes."]}}